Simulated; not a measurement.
{"formula": "Mn12N5", "space_group": "P-31m", "property": "magnetic moments under pressure", "method": {"name": "r²SCAN, from cells of slightly less and more volume with the shape and atoms relaxed, at 0 K", "program": "dft", "known_error": "In our tests of r²SCAN on three strongly magnetic metals, the net moment's fall with pressure was within 12% of the measured one in two of them, but three times too small in YFe₂, and in 29 crystals whose d ln m/d ln V was 1 or more, another meta-GGA found no magnetic order in half, and typically differed by a factor of two in the rest."}, "notes": ["r²SCAN can give V, Cr or Mn moments that are too large, or that the real metal lacks, and may then make it far too soft. In one test, on ten metals in which a third or more of the atoms were of those elements and had at least 1 μB, three bulk moduli were 24 to 43% below the measured ones, and the rest within 18%.", "The remaining notes are on the crystal's structure and ground state.", "r²SCAN can give a metal moments that are too large, or that the real one lacks, and can choose the wrong order.", "r²SCAN's large moments on Mn made several metals' volumes over 5% too large in our tests."], "caution": "The crystal's structure or ground state is in some doubt; see the notes after the results.", "structure": {"cell": {"a": 9.896, "c": 4.604}, "sites": [["Mn", "6k", 0.167, 0, 0.2468], ["Mn", "6k", 0.3356, 0, 0.7478], ["Mn", "12l", 0.168, 0.5006, 0.2456], ["N", "1a", 0, 0, 0], ["N", "3f", 0.5, 0, 0], ["N", "6j", 0.1692, 0.8308, 0.5]], "relaxed_in": "r²SCAN", "starting_structure": "a guess, made by putting other elements into another crystal's structure, and relaxing or resizing it with learned potentials"}, "values": {"log_moment_slope_with_log_volume": 0.92, "hydrostatic_bulk_modulus_GPa": 96.3}, "ground_state": {"method": "r²SCAN", "program": "dft", "energy_above_hull_meV_per_atom": 44, "magnetic_order": "ferrimagnetic"}, "notes_on_the_results": {"notes": ["With 2% less and more volume (steps of 0.02 in ln V), and the shape and atoms relaxed, in the same magnetic order, the pressure changes by +1.98 and −1.87 GPa, which is a bulk modulus of 96.3 GPa. Each 1% of volume changes a by 0.33% and c by 0.35%.", "The integral of the spin density's size, which is 2.65 μB per atom, changes by −1.90% when squeezed and by +1.78% when stretched, so d ln m/d ln V is 0.92. The net moment changes by −0.032 and +0.020 μB per formula unit.", "The remaining notes are on the crystal's structure and ground state.", "A non-collinear magnetic order, of which none was calculated, is likely to be lower.", "In its magnetic order, a distortion strains the crystal by up to 0.9% and shifts atoms by up to 0.06 Å, which is averaged out in the structure that is given."]}, "run_times": {"this_property": ["r²SCAN relaxation in a fixed cell, 7 runs (34 atoms, 210 k-points, spin-polarised): from 1.9 min (2 steps) to 5.1 min (5 steps) on 16 vCPUs, summing to 21 min."]}}